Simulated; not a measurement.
{"material": "amorphous In₈₅Si₈Mg₇ oxide", "nominal_atomic_percent": {"In": 33.93, "Mg": 2.79, "O": 60.08, "Si": 3.19}, "how_its_cells_were_made": "The learned potential PET-MAD-S 1.6 cooled 6 melts of about 100 atoms (starting temperature 3100 to 3700 K) at 69 to 210 K/ps, with its pressure corrected to DFT's, to 45% of their starting temperature, and then to 300 K in a few ps. VASP, in r²SCAN+rVV10 without spin, then relaxed each glass's atoms and volume at 0 K. Springs kept the hot anions from pairing. So fast a quench leaves more disorder than a real glass has, and the composition may really crystallise or unmix.", "cell": "Number 4 of 6. One cell's values scatter about the glass's.", "atoms_in_the_cell": {"In": 34, "Mg": 2, "O": 61, "Si": 4}, "structure": {"method": "A learned potential's quench, last relaxed in r²SCAN+rVV10 by our DFT code.", "cubic_cell_side_angstrom": 10.995, "positions_angstrom": {"In": [[8.55, 9.2, 8.74], [10.81, 0.73, 9.71], [8.16, 6.95, 0.06], [6.51, 2.76, 4.16], [3.52, 4.17, 4.33], [6.69, 9.95, 3.08], [6.1, 10.83, 6.15], [3.92, 9.03, 7.42], [9.24, 9.57, 1.17], [3.03, 10.99, 10.13], [6.12, 0.52, 10.7], [1.08, 3.22, 8.28], [9.56, 3.33, 5.68], [1.34, 2.67, 1.55], [6.16, 6.46, 3.74], [9.02, 5.04, 2.81], [3.06, 5.58, 10.81], [9.18, 8.17, 4.97], [7.56, 4.45, 9.17], [1.19, 1.14, 4.44], [4.62, 8.69, 1.26], [0.8, 9.37, 6.75], [1.4, 10.36, 1.94], [9.87, 6.19, 7.59], [4.32, 3.23, 8.79], [9.08, 0.32, 4.83], [0.7, 8.55, 9.67], [5.92, 3.81, 1.14], [8.97, 1.7, 1.79], [3.13, 7.82, 3.94], [10.7, 4.7, 10.99], [4.06, 1.05, 2.78], [0.79, 7.15, 1.69], [2.43, 6.29, 7.38]], "Mg": [[5.24, 7.73, 9.69], [6.87, 7.32, 7.26]], "O": [[2.51, 4.69, 8.82], [0.5, 2.78, 10.31], [5.19, 3.82, 5.51], [8.24, 6.84, 3.73], [9.62, 8.41, 10.4], [9.38, 0.4, 0.17], [6.06, 6.24, 5.81], [9.46, 5.49, 9.56], [7.05, 2.47, 8.91], [7.63, 9.72, 4.97], [5.24, 8.4, 3.36], [5.66, 4.52, 7.94], [1.85, 1.16, 8.65], [10.56, 1.57, 5.62], [1.3, 6.57, 3.58], [9.85, 6.26, 1.31], [2.27, 2.72, 3.58], [2.72, 1.06, 1.07], [1.8, 0.22, 6.22], [2.61, 8.18, 5.93], [2.95, 2.62, 7.01], [7.5, 10.98, 9.08], [7.55, 3.75, 5.76], [4.71, 9.62, 10.27], [4.83, 2.98, 2.81], [10.51, 10.0, 8.39], [1.12, 10.29, 10.82], [1.36, 6.88, 10.71], [4.39, 3.99, 10.76], [8.76, 7.99, 7.05], [4.64, 6.86, 0.32], [4.53, 1.37, 9.69], [5.72, 0.71, 4.28], [1.56, 4.7, 1.11], [10.7, 4.25, 7.18], [7.8, 5.49, 7.4], [6.98, 1.98, 0.96], [10.54, 9.73, 5.13], [10.63, 6.69, 5.59], [4.1, 5.98, 3.55], [8.53, 2.24, 3.87], [2.26, 9.54, 8.51], [7.75, 1.0, 6.68], [5.92, 9.04, 7.11], [2.62, 10.76, 3.63], [1.93, 5.17, 5.63], [0.2, 1.11, 2.49], [9.56, 1.8, 8.41], [7.22, 5.08, 0.09], [4.19, 0.22, 7.17], [6.95, 4.61, 2.9], [8.56, 10.81, 2.75], [10.87, 8.93, 2.22], [9.89, 3.53, 1.56], [10.61, 4.53, 4.2], [5.32, 10.71, 1.64], [7.33, 8.59, 1.26], [2.62, 8.48, 1.99], [0.66, 7.35, 7.9], [7.12, 7.65, 9.29], [4.07, 7.11, 8.28]], "Si": [[2.76, 1.01, 7.23], [8.02, 1.36, 8.27], [0.61, 5.71, 4.77], [6.37, 4.73, 6.44]]}}, "density": {"method": "The volume that VASP's r²SCAN+rVV10 gave after the learned potential's quench.", "known_error": "It was 4% from the measured density (root mean square) in 45 oxide glasses and dense films.", "g_per_cm3": 6.3}, "thermal_conductivity": {"method": "Calculated by the harmonic theory of Allen and Feldman, in r²SCAN+rVV10 without spin, by our plane-wave PAW DFT code. That relaxed the cell's atoms again at its volume, to 0.003 eV/Å, and found its force constants by perturbation theory, at 500 eV and Γ. They were interpolated to 4×4×4 wavevectors, with the long-ranged forces of the Born charges. A mode's diffusivity sums its couplings to the others by the heat flux, and we gave that sum's delta function a Gaussian's standard deviation of 1.1 meV, which is four spacings of the lower half of the modes. The modes have Bose–Einstein statistics, and the structure is frozen at every temperature. Anharmonicity, the long free paths of sound waves, any electrons' heat and a film's interfaces are left out.", "known_error": "It usually reads low, and it failed its check on films. For about 55 bulk oxide glasses at room temperature, it gave a median 0.8 of the measured value, and 0.65 to 1.1 for eight in ten. About a quarter of those were measured as diffusivities, which we multiplied by our own heat capacities. For 19 oxide and nitride films the median was 0.8 too, but that range was 0.5 to 1.6, and it predicted the changes between one laboratory's films no better than assuming none. In–Zn and In–Ga–Zn oxides read 0.45 to 0.75, and no oxide of Hf or Zr could be checked. Other temperatures are nearly unchecked, and the cold values can be much lower still, as Si₃N₄'s was at 100 K.", "at_300_k_w_per_m_k": 0.747, "along_x_y_and_z_at_300_k_w_per_m_k": [0.741, 0.802, 0.7], "by_temperature_w_per_m_k": {"100 K": 0.435, "150 K": 0.562, "200 K": 0.649, "250 K": 0.707, "300 K": 0.747, "400 K": 0.795, "500 K": 0.821, "600 K": 0.836}}, "dielectric_response": {"method": "Perturbation theory in r²SCAN+rVV10 by our DFT code, on a shifted 2×2×2 mesh, with the ions' part from the harmonic modes at Γ. One soft mode can dominate that part in a cell.", "known_error": "These weren't themselves checked against measurements. In 356 oxide cells both constants were a median 2% above those of a method in VASP, whose static constant erred by about 25% against measured oxides. That one was 1.6 to 1.8 times too high for five of nine films with much La or Zr, and only 0.4 to 0.6 of the four highest measured constants, those of Nb₂O₅, SrTa₂O₆, LaLuO₃ and a bismuth borate.", "electronic_dielectric_constant": 4.17, "static_dielectric_constant": 13.1, "mean_born_charges_e": {"In": 3.22, "Mg": 2.04, "O": -2.09, "Si": 3.38}}, "notes_on_the_results": {"remarks": ["1 of the 6 melts showed Bragg peaks at first, and ended amorphous only when cooled again, faster."]}, "run_times": ["r²SCAN+rVV10 relaxation, perturbation theory with a field and Allen–Feldman sums in our DFT code (101 atoms): 653 s on 16 vCPUs (AMD EPYC)."]}